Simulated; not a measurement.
{"formula": "Hf2Pd2GaSb", "space_group": "I-42d", "property": "effective masses", "method": {"name": "r²SCAN without spin–orbit coupling or phonons, as the bare bands' conductivity masses, averaged over each edge's carriers at 300 K", "program": "The DFT code and BoltzTraP2 26.3.1", "known_error": "In our tests against HSE06 with spin–orbit coupling, r²SCAN's mean masses were 8% off for the electrons of 12 semiconductors and 13% off for the holes of nine, which were mostly too light."}, "notes": ["A carrier's mass is the harmonic mean over directions.", "The distance to the next band is the least at one k-point, among the states within 0.1 eV of the edge.", "Spin–orbit coupling splits a degenerate valence top, and can make the holes' density-of-states mass lighter.", "The remaining notes are on the crystal's structure and ground state.", "In an intermetallic compound, boride, carbide or silicide of a transition metal, the gap in r²SCAN can be too wide as well as too narrow."], "structure": {"cell": {"a": 6.235, "c": 12.431}, "sites": [["Hf", "8c", 0, 0, 0.2435], ["Pd", "8d", 0.2469, 0.25, 0.125], ["Ga", "4a", 0, 0, 0], ["Sb", "4b", 0, 0, 0.5]], "relaxed_in": "r²SCAN", "starting_structure": "a calculated one from the Open Quantum Materials Database"}, "values": {"electron_mass_mₑ": 0.59, "electron_masses_by_direction_mₑ": {"in the ab plane": 0.47, "along c": 1.2}, "electron_density_of_states_mass_mₑ": 0.77, "effective_density_of_conduction_states_at_300_K_per_cm3": 1.7e+19, "conduction_bottom_at": "Γ", "distance_to_the_next_conduction_band_eV": 0.0, "hole_mass_mₑ": 0.7, "hole_masses_by_direction_mₑ": {"in the ab plane": 0.69, "along c": 0.71}, "hole_density_of_states_mass_mₑ": 2.7, "effective_density_of_valence_states_at_300_K_per_cm3": 1.1e+20, "valence_top_at": "Γ", "distance_to_the_next_valence_band_eV": 0.0}, "ground_state": {"method": "r²SCAN", "program": "dft", "energy_above_hull_meV_per_atom": 0, "magnetic_order": "none"}, "notes_on_the_results": {"notes": ["Three bands meet at the valence top."]}, "run_times": {"this_property": ["r²SCAN single point with band energies, 2 runs (12 atoms, 5×5×5 k-mesh): 19 s (bands at 1 k-point) and 31 s (bands at 30 k-points) on 4 vCPUs (AMD EPYC).", "r²SCAN single point with band energies, 5 runs (12 atoms, 5×5×5 k-mesh): from 28 s (bands at 156 k-points) to 46 s (bands at 320 k-points) on 16 vCPUs (AMD EPYC), summing to 3.1 min.", "BoltzTraP2, band interpolation and Boltzmann transport (12 atoms, 7 bands, 657 irreducible k-points): 19 s on 4 vCPUs (AMD EPYC).", "Together these used 55 vCPU-minutes."]}}